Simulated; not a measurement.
{"formula": "Rb3ThNp2S6", "space_group": "C2/m", "property": "band gap", "method": {"name": "HSE06, without phonons or spin–orbit coupling", "program": "dft", "known_error": "In our tests HSE06 left no gap in two magnets that are measured to have one of about 1 eV or more."}, "notes": ["The calculation keeps the crystal's symmetry, so it could miss a gap that needs orbitals or charges to order, or atoms to pair.", "The remaining notes are on the crystal's structure and ground state.", "A partly filled 5f shell has several states in r²SCAN, and a calculation can end in one that is up to 0.1 eV per atom above the lowest, with another gap and another ranking of the magnetic orders. In our tests, r²SCAN's volumes for metals with moments on uranium, plutonium or americium ran from 6% too small to 15% too large.", "The ground state's moments on neptunium are the spins alone, without the orbital moments that spin–orbit coupling brings. The real moments on neptunium, and their order, may be quite different, and in many such metals they vanish.", "r²SCAN+rVV10 can give a metal moments that are too large, or that the real one lacks, and can choose the wrong order."], "caution": "The crystal's structure or ground state is in some doubt; see the notes after the results.", "values": {"band_gap_eV": 0.0}, "structure": {"cell": {"a": 7.16, "b": 12.439, "c": 8, "beta": 107.46}, "sites": [["Rb", "2a", 0, 0, 0], ["Rb", "4g", 0, 0.3325, 0], ["Th", "2d", 0, 0.5, 0.5], ["Np", "4h", 0, 0.167, 0.5], ["S", "4i", 0.2355, 0, 0.6999], ["S", "8j", 0.2319, 0.3345, 0.7]], "relaxed_in": "r²SCAN+rVV10", "starting_structure": "a calculated one from the Alexandria database"}, "ground_state": {"method": "r²SCAN+rVV10", "program": "dft", "energy_above_hull_meV_per_atom": 22, "band_gap_eV": 0.0, "band_gap_with_spin_orbit_eV": 0.0, "magnetic_order": "antiferromagnetic"}, "notes_on_the_results": {"notes": ["The remaining notes are on the crystal's structure and ground state.", "The ground state's Fermi level lies about 0.4 eV above a gap of about 0.9 eV, with 2 electrons between them for every 24 atoms. DFT can miss strong correlation in the 5f bands of neptunium, so the real states at the Fermi level may be quite different.", "Spin–orbit coupling takes the ground state's density of states at the Fermi level from 0.36 to 0.50 per eV per atom."]}, "run_times": {"this_property": ["HSE06 single point with band energies, 2 runs (24 atoms, 16 k-points, bands at 6 k-points, spin-polarised): 17 to 39 min each on 32 vCPUs (AMD EPYC).", "PBEsol+U single point, 3 runs (24 atoms, 4 k-points, spin-polarised): 40 to 61 s each on 4 vCPUs (AMD EPYC), summing to 2.5 min.", "PBEsol+U single point (24 atoms, 4 k-points, spin-polarised): 97 s on 16 vCPUs (AMD EPYC).", "PBEsol+U search for the lowest filling of the orbitals (24 atoms, 4 k-points, spin-polarised, light settings): 2.2 min on 4 vCPUs (AMD EPYC).", "Together these used 31 vCPU-hours."]}}